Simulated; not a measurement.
{"formula": "Rb2CuTaSe4", "space_group": "Fddd", "property": "point defect", "of": {"defect": "Cu on Ta's site"}, "method": {"name": "r²SCAN+rVV10 supercell at one k-point, searched from several starting structures in PBEsol, corrected for its size, and set against HSE06's band edges", "program": "VASP 6.6.1, with our DFT code for the band edges and the permittivity, our DFT code for the search for higher spins, and pydefect 0.10.1 for the correction"}, "notes": ["Charges from +2 to −4 were calculated, in a supercell of 48 atoms whose images lie 11.0 Å apart. There, at one mean-value k-point, away from Γ, VASP relaxed 26 defect structures with PBEsol, and then, with r²SCAN+rVV10, the best at each charge that the defect held. A relaxation stops, often at its first step in the second functional, once it is predicted to gain under 4 meV more in the first or 8 meV in the second, and that gain is counted. One that runs out of steps may have up to 50 meV left. The size correction (after Kumagai and Oba) uses a static permittivity of 6.3 to 7.5 by axis.", "The remaining notes are on the crystal's structure and ground state.", "r²SCAN+rVV10 puts Cu's and Ag's filled d levels too high, so such a compound's gap is typically 0.6 to 1.1 eV too narrow, and can close."], "structure": {"origin_choice": 2, "cell": {"a": 5.737, "b": 13.816, "c": 24.436}, "sites": [["Rb", "16g", 0.125, 0.125, 0.4457], ["Cu", "8a", 0.125, 0.125, 0.125], ["Ta", "8b", 0.125, 0.125, 0.625], ["Se", "32h", 0.1198, 0.2747, 0.9314]], "relaxed_in": "r²SCAN+rVV10", "starting_structure": "a measured one from the Crystallography Open Database"}, "values": {"host_band_gap_eV": 2.91, "stable_charges": null, "transition_levels": [{"charges": "+1/0", "above_valence_band_eV": null, "below_conduction_band_eV": null}, {"charges": "0/-1", "above_valence_band_eV": null, "below_conduction_band_eV": null}, {"charges": "-1/-2", "above_valence_band_eV": null, "below_conduction_band_eV": null}], "formation_energy_with_fermi_level_at_valence_band_top_eV": {"+1": null, "0": null, "-1": null, "-2": 5.03, "-3": 8.02, "-4": 11.79}, "formation_energy_with_fermi_level_in_mid_gap_eV": null, "growth_for_these_energies": {"favours_the_defect": "most", "chemical_potentials_from_elements_at_0_K_eV": {"Cu": -0.4, "Ta": -3.62}, "in_equilibrium_with": ["solid Rb₂Se₅ from the Materials Project", "solid Rb₂Se₃ from the Materials Project", "solid RbCu₂Se₂ (structure by analogy)"]}, "opposite_growth": {"chemical_potentials_from_elements_at_0_K_eV": {"Cu": 0.0, "Ta": -0.85}, "in_equilibrium_with": ["elemental Cu", "solid Rb₃TaSe₄ (structure by analogy)", "solid RbTa₂Se₄ from our own calculations"], "adds_to_formation_energy_eV": 2.37}, "unpaired_electrons": {"+1": null, "0": null, "-1": null, "-2": 2}}, "ground_state": {"method": "r²SCAN+rVV10", "program": "our DFT code", "energy_above_hull_meV_per_atom": 0, "magnetic_order": "none"}, "notes_on_the_results": {"notes": ["Aligned by the mean electrostatic potential, HSE06's valence-band top lies 0.42 eV below r²SCAN+rVV10's, and its conduction-band bottom 0.24 eV above r²SCAN+rVV10's, whose gap is 2.24 eV with the supercell's settings. These values leave out spin–orbit coupling, which narrows the ground state's gap by 0.04 eV. Unless it is said below, a deep level stays put while those edges move, so its depth changes by that edge's shift.", "At a charge of −2, with two unpaired electrons and 76% of the atoms' spin on one Cu and four Se, it has 4 Se at 2.42 Å and 2 Cu at 2.82 to 2.86 Å, where Ta had 4 Se at 2.41 Å and 2 Cu at 2.87 Å. At a charge of −1, with three unpaired electrons and 92% of the atoms' spin on three Cu and four Se, it has 4 Se at 2.37 Å and 2 Cu at 2.89 Å, where Ta had 4 Se at 2.41 Å and 2 Cu at 2.87 Å. At a charge of 0, it has 4 Se at 2.29 to 2.37 Å and 1 Cu at 2.69 Å, where Ta had 4 Se at 2.41 Å and 2 Cu at 2.87 Å (of which 1 Cu is now 3.38 Å away), and lies 0.4 Å off the site, and one Se atom has moved 2.0 Å off its site, and two Se have formed a bond of 2.47 Å. At a charge of +1, with one unpaired electron and 62% of the atoms' spin on two Se and two Cu, it has 4 Se at 2.31 to 2.35 Å and 1 Cu at 2.75 Å, where Ta had 4 Se at 2.41 Å and 2 Cu at 2.87 Å (of which 1 Cu is now 3.16 Å away), and lies 0.3 Å off the site, and one Se atom has moved 1.9 Å off its site, and two Se have formed a bond of 2.48 Å.", "At a charge of +2 it or the atoms near it can rearrange, but the best such structure that was found didn't come out stable: it has 4 Se at 2.23 to 2.67 Å and 1 Cu at 2.50 Å, where Ta had 4 Se at 2.41 Å and 2 Cu at 2.87 Å (of which 1 Cu is now 3.93 Å away), and lies 1.2 Å off the site, and one Se atom has moved 1.8 Å towards the defect's site, and two Se have formed a bond of 2.47 Å.", "Where a closed shell's last filled and first empty orbitals lay close in energy and were at least partly localised, our DFT code relaxed it in r²SCAN+rVV10 both without spin and as a triplet. For the charge of +2, where they lay 0.37 eV apart, the triplet was then relaxed in VASP too, and there it lies 0.04 eV higher than the closed shell once the spread carriers have moved with the band edges (0.38 eV lower before). So the spin at +2 is unsure in r²SCAN+rVV10. For the charge of −4, where they lay 0.10 eV apart, the triplet puts an electron into the conduction band, and so isn't counted as a state of the defect; its total energy is 0.29 eV higher than the closed shell's. No state with opposed spins and no net moment was sought.", "For the charge of +2 the higher spin is passed over only for how its spread carriers are counted. With the true, wider gap the defect might hold them otherwise than in r²SCAN+rVV10, and that spin might then be the lower. So the energy at a charge of +2 turns on that, and isn't settled.", "The following capture's numbers are only for information, and aren't settled, since the energy of one of its two charges isn't. At a charge of −2 the defect can capture a hole from the valence-band top, which frees 2.12 eV. The atoms then move, by 3.8 amu^½ Å in mass-weighted distance, and give 0.29 eV to phonons, so the emission peaks at 1.83 eV. Of that relaxation, 0.16 eV is the correction for the cell's size, mostly for the ions' polarisation beyond it. The motion and its forces are only those within the cell. By the forces that set off that motion, the phonons' mean energy is 16 meV. That makes the band 0.16 eV wide at half its height in the cold, and 0.29 eV at 300 K. The classical barrier to capture and the Huang–Rhys factor are too sensitive to the small forces that were left on the initial structure to be given. Any error in HSE06's gap passes into these energies. Stiff modes rule the phonons' mean energy, so a Huang–Rhys factor made from it would be a lower bound. This isn't the light of a transition within Cu's own d or f shells, which wasn't calculated. In our tests in GaN, this method's emission peaks were 0.15 to 0.9 eV too low.", "Where Cu has a partly filled d or f shell, its levels are less sure, since r²SCAN misplaces such a shell. The spin isn't settled, since with two unpaired electrons the charge of 0 lies only about 0.07 eV higher than with none; and with one unpaired electron the charge of −1 lies only about 0.13 eV higher than with three.", "This method gives each carrier all of its band edge's move from r²SCAN to HSE06, or none of it, though a carrier may really take a part. Carriers that several atoms near the defect share are given none, which may leave the calculated state too low at a charge of +2, +1 and −1. So the energy at a charge of +2, +1 or −1 turns on that, and isn't settled. That leaves the list of stable charges, the formation energy in mid-gap and the levels (+1/0), (0/−1) and (−1/−2) unsettled.", "With the Fermi level near enough to the conduction-band bottom its energy is below zero, so it would form until it had pushed the Fermi level back.", "The size correction reaches 4.1 eV, so the energy at a charge of −3 and −4 is less sure. Each charge's spin was chosen at a k-point that splits degenerate levels, and in PBEsol unless another came close there or a triplet was run as above, so a higher one may be the true one. Only the nearest neighbours are listed, so longer bonds may be left out. HSE06 often makes so wide a gap too narrow, by a few tenths of an eV or, in the widest, by over 2 eV, so levels may lie further from one edge or both than is given, and one just inside the true gap may be missed. The edges' error also passes into the formation energies of charged states, and of those with a shallow or localised carrier.", "With two or more holes, this defect may have a lower structure than the search found, since the atoms around it can then bond or move in more ways than were tried. So the values that this is likeliest to change aren't given, and the others are for the structures that were found."], "on_the_method": {"known_error": "This sort of defect wasn't checked systematically, but donors' levels deeper than 0.1 eV were 0.4 eV from measured ones on average, and anion vacancies' 0.6 eV; formation energies were 0.5 eV off for Schottky and Frenkel pairs, nearly all in halides, and a like calculation of neutral oxygen vacancies was 0.8 eV off."}}, "run_times": {"this_property": ["Our DFT code, r²SCAN single point, 2 runs (16 atoms): 17 s (20 k-points) and 29 s (80 k-points) on 4 vCPUs (AMD EPYC).", "Our DFT code, r²SCAN single point with band energies, 2 runs (16 atoms, 20 k-points): 12 s (bands at 27 k-points) and 17 s (bands at 64 k-points) on 16 vCPUs (AMD EPYC).", "Our DFT code, HSE06 single point with band energies (16 atoms, 24 k-points, bands at 4 k-points): 3.4 min on 16 vCPUs (Intel Xeon).", "Our DFT code, r²SCAN single point with band energies (16 atoms, 75 k-points, bands at 4 k-points): 32 s on 4 vCPUs (Intel Xeon).", "Our DFT code, r²SCAN DFPT Γ-point phonons, permittivity and Born charges with their ground state (16 atoms, 40 k-points, further k-points of its own for the field's response): 76 s on 16 vCPUs (Intel Xeon).", "pydefect, finite-size charge corrections, 33 runs: 2 to 4 s each on 4 vCPUs, summing to 79 s.", "Our DFT code, r²SCAN+rVV10 relaxation of a supercell's atoms, to compare its spins, 4 runs (48 atoms, 1 k-point): from 2.4 min (2 steps) to 23 min (spin-polarised, 11 steps) on 4 vCPUs (Intel Xeon), summing to 39 min.", "Its runs, timed or not, include those on the perfect crystal, and any on an element, but not those behind its hull of competing phases."]}}